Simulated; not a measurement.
{"film": "amorphous Ga–Zn oxide (Ga:Zn = 1:2)", "defect": "an oxygen vacancy", "method": "Plane-wave PAW DFT in VASP 6.6.1, with the potentials In_d, Ga_d_GW, Zn, O and H, at 450 eV, in a periodic amorphous cell of about 72 metal atoms, made self-consistent at the one k-point (¼, ¼, ¼). Each run begins with a rough one in PBEsol, which in a charged cell gives a BRMIX warning, as it starts from neutral atoms. Every run is a single point at a structure that r²SCAN relaxed in our DFT code, in a cell that a learned potential had quenched. A defect's structure is a minimum from a search about one site. It needn't be the lowest there, nor its charge the stable one. The cell has one defect for about 100 O, and a uniform background cancels any charge. Its O are matched to the perfect film's by the least movement, which also names any vacant site, and a distance from the defect is from the nearest of that site and its H. r²SCAN and LAK are meta-GGAs, and HSE06 is a screened hybrid. A quadrupole coupling, as NMR sees it, is C_Q = eQV_zz/h, where V_zz is the largest principal value in size of the electric field gradient at the nucleus, with the atoms at rest and no spin. η is that tensor's asymmetry, from 0 to 1, and near 1 the sign of C_Q means little. Q is 2.85783 for ²H, −25.58 for ¹⁷O, 772 for ¹¹⁵In, 107 for ⁷¹Ga and 122 for ⁶⁷Zn, in mb (Pyykkö, Mol. Phys. 116, 1328, 2018), the last good to 8%. The cores are frozen, so their polarisation is left out. The atoms described are any H, any hydroxyl's O, the nearest metal to any H on metal and, where electrons are trapped, the nearby metal or pair of metals whose spheres gain most s electrons in r²SCAN. Beside an H, those must also match the metals that hold the electrons in our DFT code. If that leaves no O or no metal, the most changed one is added, which is that within 4 Å whose 1s level the defect moves most, up or down. In, Ga and Zn count as bonded to O within 2.65, 2.35 and 2.5 Å, and to H within 2.45, 2.2 and 2.25, and H to O within 1.3.", "film's_making": "The film is modelled by 7 cubic, periodic and stoichiometric cells of 156 atoms, with no surface and no hydrogen of their own. A learned potential cooled each from a melt, at 30 K/ps from 1,900 to 700 K, at no pressure. Most compositions were cooled more slowly, but those like this one then tend to crystallise. 1 more of this film's cells was dropped for beginning to crystallise. r²SCAN relaxed the cells to zero pressure, though a cube keeps a shear stress of about 1 GPa, and aged them: it put a vacancy (neutral, and +2) or a proton at each O, or a hydride beside each metal atom, relaxed, undid that and relaxed again, and kept any form that was over 0.04 eV lower with no O–O or metal–metal bond. A wider search can still find lower ones. A sputtered or ALD film isn't made so, and its structure may differ.", "known_errors": "Against PySCF's r²SCAN with all electrons in 11 small molecules, the gradients at In, Ga and Zn were on average 10 to 12% too small with the usual potentials, and 2 to 4% with semicore ones, which free the next s and p shells. With either they were about 4% too small at O, and 3% too large at H. In four cells of amorphous InGaZnO₄, semicore potentials raised In's by 10%, Ga's by 9% and Zn's by 4%. No value here is corrected for that. In five defects' cells with the usual potentials, a cutoff of 600 eV or four k-points moved an element's in r²SCAN by under 1% on average. No larger cell was tried, and no second code has repeated a film.", "lab_check": "Against seven measured couplings of Zn, Ga and O in crystalline oxides and hydroxides, r²SCAN's median miss was 20%, which misses our bar of 15%, LAK's 20% and HSE06's 18%. r²SCAN's were 20 to 26% too small at three Ga, 43% at the one Zn, and up to 17% too large at three O. With semicore potentials, which we tried afterwards, its median miss was 18%. We found none at In or H, or in a film.", "series": "Quadrupole couplings: oxygen vacancies in amorphous Ga–Zn oxide (Ga:Zn = 1:2)", "cell": {"name": "cell 3, site 113", "atoms_with_no_defect": "Ga24 Zn48 O84", "side_Å": 12.61, "film's_density_g/cm³": 5.14}, "charge": "0", "metals_about_the_vacant_site_in_the_perfect_film": "GaZn3", "atoms_within_4_Å_of_the_defect_or_described_below,_by_their_numbers_in_this_cell,_xyz_in_Å": "the vacant site: 0.00 0.00 0.00; Zn 54: 0.11 0.16 1.68; Zn 36: -1.10 -1.42 0.34; Zn 30: 1.42 -1.20 0.02; O 102: -1.42 1.39 1.94; O 108: -2.00 -1.59 -1.36; O 138: 1.33 -1.96 -1.77; O 134: 1.20 2.18 1.61; O 91: 1.01 1.55 -2.34; Ga 0: -0.55 2.33 -1.80; O 118: 3.06 -0.17 -0.12; Zn 63: 2.66 1.10 -1.42; Ga 19: -0.51 2.89 1.51; O 129: -2.10 1.38 -2.17; O 125: -2.80 -1.14 1.42; O 82: -0.67 3.29 -0.26; O 145: 0.37 -0.48 3.45; Ga 12: -2.13 -0.42 -2.77; O 83: 2.06 -2.47 1.45; Zn 60: -0.27 -2.40 -2.59; Ga 22: -3.05 0.57 2.03; O 139: -1.41 -3.38 0.95; Zn 25: 0.44 -3.51 1.59; O 106: -0.64 -0.72 -3.82", "about_this_form": ["The film doesn't go back once this defect is undone, so its changes include a lasting rearrangement."], "nuclei": [{"nucleus": "¹⁷O of atom 83", "is": "the most changed O within 4 Å", "neighbours_(and_how_many_O_each_metal_has)": "Zn at 1.92 Å (4 O), Zn at 1.93 Å (4 O), Zn at 2.02 Å (3 O), Zn at 2.06 Å (5 O)", "from_the_defect_Å": 3.53, "in_the_perfect_film": "Zn at 1.94 Å (4 O), Zn at 1.95 Å (4 O), Zn at 1.96 Å (4 O), Zn at 2.10 Å (5 O)", "moved_from_there_Å": 0.23, "in_the_perfect_film_in_r²SCAN": {"C_Q_MHz": -2.02, "η": 0.52}, "C_Q_MHz": {"r²SCAN": -1.77, "LAK": -1.68, "HSE06": -1.82}, "η": {"r²SCAN": 0.66, "LAK": 0.65, "HSE06": 0.65}}, {"nucleus": "⁶⁷Zn of atom 36", "is": "a metal with a share of the trapped electrons", "neighbours": "O at 1.93, 2.03 and 2.07 Å; nearest metal Zn at 2.40 Å", "from_the_defect_Å": 1.83, "in_the_perfect_film": "O at 1.92, 1.93, 1.99 and 2.05 Å; nearest metal Zn at 2.78 Å", "moved_from_there_Å": 0.29, "s_electrons_gained_in_r²SCAN": 0.08, "in_the_perfect_film_in_r²SCAN": {"C_Q_MHz": 24.3, "η": 0.53}, "C_Q_MHz": {"r²SCAN": 18.3, "LAK": -19.0, "HSE06": -19.7}, "η": {"r²SCAN": 0.98, "LAK": 0.99, "HSE06": 0.96}}, {"nucleus": "⁶⁷Zn of atom 54", "is": "a metal with a share of the trapped electrons", "neighbours": "O at 1.90, 1.99 and 2.29 Å; nearest metal Zn at 2.40 Å", "from_the_defect_Å": 1.69, "in_the_perfect_film": "O at 1.84, 1.96, 1.97 and 2.17 Å; nearest metal Ga at 2.71 Å", "moved_from_there_Å": 0.4, "s_electrons_gained_in_r²SCAN": 0.07, "in_the_perfect_film_in_r²SCAN": {"C_Q_MHz": -28.3, "η": 0.87}, "C_Q_MHz": {"r²SCAN": 30.1, "LAK": 30.8, "HSE06": 31.3}, "η": {"r²SCAN": 0.52, "LAK": 0.53, "HSE06": 0.54}}], "other_atoms_within_4_Å": {"columns": "the atom (and its neighbours), its distance from the defect in Å, C_Q in MHz in the perfect film in r²SCAN, the same here in r²SCAN, LAK and HSE06, and η here in r²SCAN", "rows": ["Zn 30 (3 O, was 4 O) 1.86 18.3 12.4 12.6 13.2 0.32", "O 102 (Ga2Zn) 2.78 -5.17 5.17 4.78 5.35 0.93", "O 108 (GaZn3) 2.89 -3.41 3.40 3.17 3.53 0.94", "O 138 (GaZn2) 2.96 5.24 5.03 4.60 5.23 0.35", "O 134 (GaZn3) 2.96 4.88 4.31 3.98 4.52 0.35", "O 91 (GaZn3) 2.98 2.93 -3.53 -3.33 -3.67 0.81", "Ga 0 (4 O) 3.00 13.0 18.4 18.4 19.2 0.65", "O 118 (Zn3) 3.07 4.12 4.43 4.16 4.59 0.81", "Zn 63 (4 O) 3.21 -25.5 -32.1 -32.6 -33.6 0.65", "Ga 19 (4 O) 3.30 12.0 -9.7 -9.7 -10.2 0.87", "O 129 (Ga3) 3.32 5.85 5.98 5.49 6.24 0.28", "O 125 (GaZn3, was GaZn2) 3.34 4.33 -3.34 -3.10 -3.55 0.62", "O 82 (Ga2Zn) 3.37 5.61 4.66 4.35 4.83 0.77", "O 145 (GaZn2) 3.50 4.29 3.65 -3.37 3.81 0.97", "Ga 12 (4 O) 3.52 -9.5 10.8 11.0 11.5 0.40", "Zn 60 (4 O) 3.54 37.8 -41.3 -41.4 -43.5 0.69", "Ga 22 (4 O) 3.70 -13.4 12.1 12.2 12.8 0.89", "O 139 (Zn4) 3.79 2.91 2.49 2.31 2.60 0.80", "Zn 25 (4 O) 3.88 -15.6 -18.0 -18.3 -19.1 0.40", "O 106 (GaZn3) 3.94 -2.52 -2.78 -2.58 -2.95 0.66"]}, "run_times": ["r²SCAN ground state, with core levels and field gradients, in VASP, 2 runs (155 to 156 atoms): 359 to 485 s each on 16 vCPUs (AMD EPYC, Intel Xeon).", "LAK ground state, with core levels and field gradients, in VASP (155 atoms): 403 s on 16 vCPUs (Intel Xeon).", "HSE06 ground state, with core levels and field gradients, in VASP (155 atoms): 2,403 s on 16 vCPUs (Intel Xeon)."]}